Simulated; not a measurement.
{"formula": "SiS2", "space_group": "Ibam", "property": "relaxed structure and ground state", "method": {"name": "PBE", "program": "VASP 6.6.1", "in_general": "The crystal is relaxed with density functional theory in VASP, a plane-wave PAW code, using PBE, a GGA functional, with spin. DFT starts from a learned potential's guess (PET-MAD or PET-OMat) where that lies near the starting structure, and from the starting structure too where the guess goes far. A few collinear magnetic orders are tried wherever a moment survives, and the relaxation keeps the starting symmetry unless such an order lowers it. All this is at 0 K, for perfectly ordered crystals, without zero-point energy, spin–orbit coupling, a Hubbard U or long-range dispersion forces. VASP gives the energies, forces and stresses, and our own optimiser moves the atoms and the cell, with the stress corrected for the finite cutoff."}, "caution": "Some of these results are doubtful; see the notes after them.", "structure": {"cell": {"a": 6.36, "b": 11.142, "c": 5.591}, "sites": [["Si", "4a", 0, 0, 0.25], ["S", "8j", 0.1816, 0.1034, 0]], "relaxed_in": "PBE", "starting_structure": "a measured one from the Crystallography Open Database", "before_relaxation": {"space_group": "Ibam", "cell": {"a": 5.6, "b": 9.55, "c": 5.53}, "sites": [["Si", "4a", 0, 0, 0.25], ["S", "8j", 0.208, 0.119, 0]]}}, "values": {"volume_Å3_per_atom": 33.02, "density_g_per_cm3": 1.55, "formation_energy_eV_per_atom": -0.68, "band_gap_eV": 3.1, "least_direct_gap_eV": 3.43, "magnetic_order": "none"}, "measured": ["Measured at an unlisted temperature: a = 5.600 Å, b = 9.550 Å and c = 5.530 Å (Zintl and Loosen, Zeitschrift für Physikalische Chemie, 1935; COD 1010272). Cells that old were often given in kX units, and so may be 0.2% too short. The relaxed volume is 34.0% larger. In the measured cell, the relaxed fractional coordinates put every atom within 0.21 Å of its measured place."], "notes_on_the_results": {"notes": ["Relaxed SiS₂: space group Ibam, 6 atoms in the primitive cell, 33.02 Å³ per atom, 1.55 g/cm³", "Neighbours: Si has 4 S at 2.15 Å [SiS₄ tetrahedron, angles 99 to 115°]. S has 2 Si at 2.15 Å (81° apart). The shortest Si–Si distance is 2.80 Å.", "The strongest bonds, judged by their lengths, form chains, and the shortest contact between those is S–S at 4.39 Å.", "Formation energy: −0.680 eV per atom, from Si (space group Fd-3m) and orthorhombic S₈ (space group Fddd).", "Magnetism: no moments survive from a start with parallel spins.", "Band gap (PBE): 3.10 eV, indirect, from a point near k = (0.55, 0, 0) to a point near k = (0, 1, 0.32). The least direct gap is 3.43 eV, at a point near k = (0.04, 1, 0.18). Here k is in the reciprocal axes of the conventional cell."], "on_the_method": {"caveats": ["Its layers, chains or molecules are all but unbound in this functional, so its volume probably depends on where the relaxation stopped."]}}, "run_times": {"this_calculation": ["VASP, PBE single point (6 atoms, 32 k-points, spin-polarised, light settings): 19 s on 16 vCPUs (AMD EPYC).", "The learned potential PET-OMat, finite-difference Hessian to precondition DFT's relaxation, 3 runs (6 atoms): 10 to 12 s each on 4 vCPUs (AMD EPYC), summing to 32 s.", "VASP, PBE relaxation, 3 runs (6 atoms): from 26 s (32 k-points, 3 steps) to 71 s (32 k-points, 7 steps) on 16 vCPUs (AMD EPYC), summing to 2.3 min.", "VASP, PBE single point with band energies (6 atoms, 48 k-points, bands at 102 k-points): 36 s on 16 vCPUs (AMD EPYC).", "Together these used 54 vCPU-minutes."]}}